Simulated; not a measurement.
{"material": "amorphous SiO₂/largely crystalline HfO₂ with an oxide layer of 50% Po and 50% Zr", "family": "dipole layers between amorphous silica and largely crystalline hafnia", "design": {"dopant": "Zr", "codopant": "Po", "share": 50}, "added_cations_1e14_per_cm2": {"Po": 3.63, "Zr": 3.63}, "method": "Learned potentials made this structure. NEP89 quenched the two films, and PET-MAD relaxed them, and then, with every mass set to 25 u, melted the middle of the stack at 5000 K, held it at 3200 K for 4.5 ps, cooled it to 1400 K in 9 ps and then to 100 K, and relaxed it. r²SCAN at 500 eV (PAW, Γ point, dipole correction) then relaxed it for up to 12 steps, towards 0.12 eV/Å. Atoms tagged 0 stayed where the potentials put them, and those tagged 2 moved as one body. The undoped stacks' and crystalline oxides' values were calculated beforehand in the DFT code, with the same PAW files. A threshold shift is the vacuum step of a blank, which is the same stack with a layer of HfO₂, less this stack's.", "check_against_measurements": "This method missed its check: for six elements, differences between mean shifts were 0.32 V off, where 0.25 was allowed and predicting no change gives 0.44. That supports a large change's direction, and not its size. The other quantities are unchecked. No measured shift was compared for Po. No measured shift was compared for Zr.", "limits": "There is no silicon channel, gate metal or fixed charge, and the layer was put at the interface by hand. The potentials have no explicit long-range electrostatics. PET-MAD's energies favour large dipoles more than r²SCAN's do, so it probably exaggerates differences between layers. The slab's free faces can set its gap. The melt's height is fixed by an assumed volume for each oxide, which the added thickness mostly repeats.", "note": "This is one small glass. Its step scatters from glass to glass by 0.6 to 1.2 V, depending on the layer, so only the mean of many is a prediction. A state's shares are as the DFT code divides it among the atoms, and another division would give other shares.", "zero_of_the_shifts": "The blank only adds HfO₂ to HfO₂, which should shift nothing, yet its vacuum step lies 0.26 ± 0.05 V from that of the stack with no layer, for an unknown cause. So the zero of these shifts is unsure by about that much, and those from the blank were mostly more negative than the measured ones.", "threshold_shift_of_all_cells_V": {"mean": -0.656, "standard_error": 0.065, "cells": 125, "mean_from_the_stack_with_no_layer": -0.385}, "r2SCAN": {"vacuum_step_hafnia_less_silica_eV": -1.043, "slab_gap_eV": 3.746, "highest_filled_state_shares": {"O": 0.95, "Si": 0.0, "Hf": 0.05, "Zr": 0.0, "Po": 0.0}, "lowest_empty_state_shares": {"O": 0.48, "Si": 0.0, "Hf": 0.04, "Zr": 0.02, "Po": 0.46}, "threshold_shift_V": 0.27, "largest_force_left_eV_per_angstrom": 0.087, "dopants": {"Po": {"effective_coordination_number": 3.95, "oxygen_bond_angstrom": 2.11, "share_of_its_oxygens_on_Si": 0.07, "share_of_its_oxygens_on_Hf": 0.6}, "Zr": {"effective_coordination_number": 5.1, "oxygen_bond_angstrom": 2.061, "share_of_its_oxygens_on_Si": 0.06, "share_of_its_oxygens_on_Hf": 0.67}}, "Si_O_Si_bridges": 46, "oxygens_on_one_Si": 4, "O_O_bonds": 0}, "structure_from_the_learned_potentials": {"cell_angstrom": [10.5, 10.5, 30.0], "elements": "O O O O O O Si O O O O Si O Si O O O O O O Si Si O O O Si O O Si Si O O Si O O O Si Si O O O Si O Si O Si O O O O O Si Si Si O O Si Si O Si O Si O Si O O O Si O O O Si O O O Hf O O O Hf Hf Hf O O O Hf Hf O O O O O O O O O O O Hf O O Hf O Hf O Hf O O Hf Hf O O Hf O O Hf Hf Hf O O O O O Hf Hf Hf O O O O O O Hf O O O Hf Hf O O Hf Hf O O O Zr O O O O Po Po Zr Po O O Zr O O O O O O O O Po O Zr", "tags": "100011010110110101000100011010111101001101001011100110001101101100100010121122221211212212122221111112212112212121122112222121111212211211122212111111111111111111111111", "positions_angstrom": [[3.571, 6.918, 11.839], [0.661, 9.747, 8.429], [6.392, 0.08, 6.164], [7.056, 6.276, 8.054], [8.97, 0.982, 12.012], [6.658, 4.288, 9.888], [3.548, 4.322, 8.676], [3.211, 9.355, 12.716], [1.014, 5.761, 5.806], [2.151, 8.777, 10.46], [6.871, 0.393, 13.429], [2.032, 4.522, 6.105], [6.485, 7.27, 13.629], [6.345, 9.215, 10.219], [0.21, 8.219, 6.311], [8.991, 2.11, 9.746], [8.786, 9.761, 7.153], [3.606, 5.432, 9.81], [6.623, 9.384, 8.578], [3.448, 2.837, 9.323], [7.683, 5.137, 8.984], [2.007, 9.158, 13.8], [4.848, 4.446, 7.706], [6.923, 8.059, 6.228], [3.56, 4.6, 5.453], [10.303, 6.115, 9.742], [4.979, 4.54, 11.862], [0.083, 6.417, 8.217], [1.615, 10.087, 9.686], [8.781, 2.547, 8.178], [7.086, 7.968, 11.027], [2.46, 4.443, 12.009], [3.472, 8.482, 11.371], [1.553, 3.257, 14.806], [0.452, 0.403, 6.05], [0.221, 2.882, 11.78], [10.4, 6.648, 6.607], [6.131, 1.59, 6.731], [0.652, 4.802, 10.148], [8.943, 7.415, 12.819], [1.228, 3.154, 5.656], [0.889, 4.343, 11.683], [7.602, 1.926, 7.29], [0.953, 1.858, 6.617], [0.148, 7.27, 10.812], [5.069, 4.354, 6.099], [8.734, 5.862, 9.959], [4.779, 8.927, 10.534], [6.889, 2.66, 11.952], [2.431, 1.623, 7.226], [10.278, 2.245, 7.671], [10.004, 1.65, 10.968], [7.336, 1.072, 12.05], [3.51, 1.493, 8.418], [5.62, 2.829, 5.779], [5.017, 1.381, 7.885], [7.432, 7.022, 12.344], [6.506, 4.178, 11.515], [8.871, 6.285, 6.121], [3.673, 5.354, 11.429], [0.712, 0.639, 10.552], [7.275, 6.494, 6.462], [7.392, 5.39, 12.128], [10.459, 7.084, 12.413], [2.263, 4.556, 7.717], [8.531, 4.134, 8.046], [6.758, 0.17, 10.82], [10.399, 9.663, 6.983], [6.222, 5.468, 5.707], [3.064, 0.186, 9.228], [6.49, 2.2, 15.795], [7.186, 9.444, 7.043], [4.893, 10.035, 16.119], [4.049, 10.231, 24.535], [5.391, 4.311, 19.622], [9.294, 7.924, 20.409], [9.285, 2.585, 22.533], [7.545, 7.791, 24.489], [7.551, 10.234, 24.538], [5.796, 3.832, 24.117], [5.943, 2.581, 20.388], [7.548, 1.174, 23.012], [2.63, 4.283, 19.384], [7.563, 1.297, 20.857], [4.046, 2.538, 24.484], [0.467, 0.17, 18.959], [4.051, 6.419, 23.011], [9.298, 0.055, 22.724], [9.288, 6.438, 19.011], [4.045, 4.982, 24.543], [7.63, 9.205, 20.522], [2.291, 2.578, 22.532], [0.551, 4.978, 24.547], [9.293, 7.832, 22.532], [5.8, 0.056, 22.72], [6.659, 1.954, 18.548], [2.808, 1.325, 16.265], [0.274, 10.481, 16.869], [2.185, 2.613, 20.4], [6.764, 4.823, 17.428], [7.575, 3.889, 20.782], [5.8, 9.084, 24.11], [5.794, 2.582, 22.529], [4.092, 5.69, 19.098], [7.546, 4.983, 24.547], [9.219, 2.714, 20.365], [8.022, 7.584, 16.053], [0.541, 2.536, 24.488], [9.295, 3.833, 24.122], [5.767, 8.318, 20.387], [5.8, 5.303, 22.727], [4.067, 1.828, 20.785], [7.548, 6.422, 23.017], [3.939, 6.649, 20.87], [0.389, 7.503, 16.605], [2.302, 9.08, 24.11], [0.552, 6.416, 23.015], [7.58, 0.103, 18.951], [7.592, 6.705, 20.927], [2.307, 7.828, 22.525], [7.54, 2.54, 24.49], [4.055, 7.789, 24.483], [9.299, 5.306, 22.735], [2.359, 8.112, 20.45], [4.048, 1.17, 23.01], [0.576, 5.366, 19.16], [0.561, 6.67, 20.901], [3.955, 9.216, 20.596], [0.49, 1.369, 20.867], [0.556, 7.787, 24.482], [9.773, 2.718, 15.921], [2.3, 5.3, 22.725], [9.299, 9.085, 24.115], [2.041, 1.374, 18.833], [9.34, 1.305, 18.874], [0.549, 10.227, 24.541], [2.336, 7.448, 16.682], [1.013, 1.33, 15.542], [1.176, 0.034, 14.07], [2.296, 0.052, 22.721], [0.547, 1.168, 23.014], [2.297, 3.832, 24.117], [0.633, 9.18, 20.315], [5.801, 7.831, 22.525], [2.656, 9.18, 18.025], [6.518, 0.339, 15.376], [8.058, 4.72, 15.261], [5.835, 6.864, 19.007], [0.951, 8.027, 13.236], [2.148, 6.809, 18.832], [6.597, 6.152, 15.481], [3.92, 0.28, 17.761], [7.421, 5.342, 19.334], [3.44, 4.278, 15.838], [2.654, 8.61, 15.162], [3.915, 6.041, 17.074], [9.382, 8.796, 16.686], [4.894, 4.724, 14.616], [0.808, 4.655, 17.303], [0.19, 5.454, 12.691], [0.4, 3.869, 20.469], [5.805, 9.712, 18.821], [7.909, 10.389, 16.752], [8.894, 3.899, 18.637], [9.251, 9.151, 18.642], [0.11, 4.661, 15.391], [2.133, 5.782, 15.27], [7.842, 3.209, 16.877]]}, "structure_after_r2SCAN": {"cell_angstrom": [10.5, 10.5, 30.0], "elements": "O O O O O O Si O O O O Si O Si O O O O O O Si Si O O O Si O O Si Si O O Si O O O Si Si O O O Si O Si O Si O O O O O Si Si Si O O Si Si O Si O Si O Si O O O Si O O O Si O O O Hf O O O Hf Hf Hf O O O Hf Hf O O O O O O O O O O O Hf O O Hf O Hf O Hf O O Hf Hf O O Hf O O Hf Hf Hf O O O O O Hf Hf Hf O O O O O O Hf O O O Hf Hf O O Hf Hf O O O Zr O O O O Po Po Zr Po O O Zr O O O O O O O O Po O Zr", "tags": "100011010110110101000100011010111101001101001011100110001101101100100010121122221211212212122221111112212112212121122112222121111212211211122212111111111111111111111111", "positions_angstrom": [[3.523, 6.946, 11.847], [0.661, 9.747, 8.429], [6.392, 0.08, 6.164], [7.056, 6.276, 8.054], [8.95, 1.016, 12.031], [6.627, 4.308, 9.871], [3.548, 4.322, 8.676], [3.126, 9.41, 12.73], [1.014, 5.761, 5.806], [2.121, 8.796, 10.466], [6.802, 0.49, 13.448], [2.032, 4.522, 6.105], [6.307, 7.295, 13.488], [6.319, 9.216, 10.211], [0.21, 8.219, 6.311], [8.975, 2.115, 9.747], [8.786, 9.761, 7.153], [3.588, 5.425, 9.825], [6.623, 9.384, 8.578], [3.448, 2.837, 9.323], [7.683, 5.137, 8.984], [1.855, 9.309, 13.763], [4.848, 4.446, 7.706], [6.923, 8.059, 6.228], [3.56, 4.6, 5.453], [10.288, 6.15, 9.743], [4.952, 4.55, 11.864], [0.083, 6.417, 8.217], [1.602, 10.109, 9.686], [8.781, 2.547, 8.178], [7.062, 7.942, 10.957], [2.429, 4.477, 12.058], [3.431, 8.516, 11.398], [1.159, 3.473, 14.737], [0.452, 0.403, 6.05], [0.168, 2.946, 11.774], [10.4, 6.648, 6.607], [6.131, 1.59, 6.731], [0.682, 4.879, 10.171], [8.846, 7.434, 12.829], [1.228, 3.154, 5.656], [0.86, 4.404, 11.706], [7.602, 1.926, 7.29], [0.953, 1.858, 6.617], [0.051, 7.36, 10.778], [5.069, 4.354, 6.099], [8.733, 5.835, 9.971], [4.755, 8.958, 10.578], [6.856, 2.672, 11.918], [2.431, 1.623, 7.226], [10.278, 2.245, 7.671], [9.985, 1.68, 10.976], [7.31, 1.093, 12.048], [3.51, 1.493, 8.418], [5.62, 2.829, 5.779], [5.017, 1.381, 7.885], [7.358, 7.02, 12.297], [6.472, 4.188, 11.492], [8.871, 6.285, 6.121], [3.642, 5.377, 11.449], [0.7, 0.675, 10.551], [7.275, 6.494, 6.462], [7.372, 5.383, 12.12], [10.367, 7.176, 12.377], [2.263, 4.556, 7.717], [8.531, 4.134, 8.046], [6.757, 0.155, 10.836], [10.399, 9.663, 6.983], [6.222, 5.468, 5.707], [3.064, 0.186, 9.228], [6.108, 2.506, 15.702], [7.186, 9.444, 7.043], [4.527, 10.337, 16.09], [3.578, 10.475, 24.486], [4.939, 4.553, 19.549], [8.836, 8.172, 20.355], [8.814, 2.829, 22.484], [7.074, 8.035, 24.44], [7.08, 10.478, 24.488], [5.325, 4.076, 24.068], [5.479, 2.83, 20.334], [7.077, 1.418, 22.963], [2.162, 4.508, 19.333], [7.096, 1.544, 20.801], [3.576, 2.782, 24.435], [0.012, 0.433, 18.915], [3.58, 6.662, 22.962], [8.827, 0.298, 22.674], [8.826, 6.712, 18.94], [3.575, 5.226, 24.494], [7.181, 9.448, 20.464], [1.82, 2.822, 22.483], [0.08, 5.222, 24.498], [8.822, 8.076, 22.482], [5.329, 0.299, 22.671], [6.198, 2.208, 18.493], [2.415, 1.578, 16.251], [-0.145, 10.758, 16.781], [1.724, 2.843, 20.35], [6.357, 5.073, 17.357], [7.107, 4.137, 20.726], [5.33, 9.328, 24.06], [5.323, 2.826, 22.48], [3.621, 5.913, 19.059], [7.075, 5.227, 24.498], [8.76, 2.96, 20.33], [7.538, 7.966, 15.952], [0.07, 2.78, 24.438], [8.824, 4.077, 24.072], [5.312, 8.554, 20.341], [5.329, 5.547, 22.678], [3.607, 2.073, 20.726], [7.077, 6.666, 22.968], [3.468, 6.882, 20.82], [-0.061, 7.787, 16.462], [1.831, 9.324, 24.061], [0.081, 6.66, 22.965], [7.131, 0.36, 18.916], [7.123, 6.954, 20.866], [1.836, 8.071, 22.476], [7.07, 2.784, 24.441], [3.584, 8.033, 24.434], [8.829, 5.55, 22.686], [1.895, 8.347, 20.406], [3.577, 1.413, 22.96], [0.096, 5.594, 19.118], [0.09, 6.903, 20.84], [3.491, 9.449, 20.523], [0.022, 1.604, 20.809], [0.086, 8.03, 24.432], [9.376, 2.962, 15.883], [1.829, 5.544, 22.675], [8.828, 9.329, 24.066], [1.603, 1.602, 18.788], [8.888, 1.571, 18.823], [0.078, 10.471, 24.491], [1.878, 7.642, 16.65], [0.693, 1.531, 15.43], [1.048, 0.21, 13.989], [1.825, 0.296, 22.672], [0.076, 1.412, 22.965], [1.826, 4.076, 24.068], [0.182, 9.424, 20.258], [5.33, 8.075, 22.476], [2.228, 9.385, 17.949], [6.152, 0.629, 15.333], [7.725, 5.007, 15.257], [5.359, 7.115, 18.951], [0.815, 8.179, 13.173], [1.674, 7.036, 18.774], [6.242, 6.422, 15.408], [3.505, 0.465, 17.732], [6.958, 5.588, 19.281], [3.06, 4.564, 15.716], [2.41, 8.784, 15.173], [3.474, 6.231, 17.033], [8.962, 9.091, 16.627], [4.481, 5.115, 14.521], [0.346, 4.974, 17.227], [0.139, 5.55, 12.659], [-0.058, 4.105, 20.431], [5.349, 9.971, 18.777], [7.487, 10.708, 16.739], [8.476, 4.168, 18.61], [8.82, 9.42, 18.588], [-0.297, 4.858, 15.32], [1.716, 6.005, 15.195], [7.462, 3.46, 16.836]]}, "run_times": ["melt and quench of 2 cells with the learned potential PET-MAD, 64 runs (168 atoms): 2,238 to 5,325 s each on 4 vCPUs (AMD EPYC, Intel Xeon).", "r²SCAN relaxation, 127 runs (168 atoms): 553 to 5,381 s each on 16 vCPUs (AMD EPYC, Intel Xeon).", "HSE06 single point, 4 runs (168 atoms): 785 to 1,457 s each on 16 vCPUs (AMD EPYC, Intel Xeon)."]}